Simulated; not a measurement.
{"material": "amorphous SiO₂/largely crystalline HfO₂ with an oxide layer of 50% Ca and 50% Ga", "family": "dipole layers between amorphous silica and largely crystalline hafnia", "design": {"dopant": "Ca", "codopant": "Ga", "share": 50}, "added_cations_1e14_per_cm2": {"Ca": 3.63, "Ga": 3.63}, "method": "Learned potentials made this structure. NEP89 quenched the two films, and PET-MAD relaxed them, and then, with every mass set to 25 u, melted the middle of the stack at 5000 K, held it at 3200 K for 4.5 ps, cooled it to 1400 K in 9 ps and then to 100 K, and relaxed it. r²SCAN at 500 eV (PAW, Γ point, dipole correction) then relaxed it for up to 12 steps, towards 0.12 eV/Å. Atoms tagged 0 stayed where the potentials put them, and those tagged 2 moved as one body. The undoped stacks' and crystalline oxides' values were calculated beforehand in the DFT code, with the same PAW files. A threshold shift is the vacuum step of a blank, which is the same stack with a layer of HfO₂, less this stack's.", "check_against_measurements": "This method missed its check: for six elements, differences between mean shifts were 0.32 V off, where 0.25 was allowed and predicting no change gives 0.44. That supports a large change's direction, and not its size. The other quantities are unchecked. No measured shift was compared for Ca. No measured shift was compared for Ga.", "limits": "There is no silicon channel, gate metal or fixed charge, and the layer was put at the interface by hand. The potentials have no explicit long-range electrostatics. PET-MAD's energies favour large dipoles more than r²SCAN's do, so it probably exaggerates differences between layers. The slab's free faces can set its gap. The melt's height is fixed by an assumed volume for each oxide, which the added thickness mostly repeats.", "note": "This is one small glass. Its step scatters from glass to glass by 0.6 to 1.2 V, depending on the layer, so only the mean of many is a prediction. A state's shares are as the DFT code divides it among the atoms, and another division would give other shares.", "zero_of_the_shifts": "The blank only adds HfO₂ to HfO₂, which should shift nothing, yet its vacuum step lies 0.26 ± 0.05 V from that of the stack with no layer, for an unknown cause. So the zero of these shifts is unsure by about that much, and those from the blank were mostly more negative than the measured ones.", "threshold_shift_of_all_cells_V": {"mean": -0.454, "standard_error": 0.081, "cells": 127, "mean_from_the_stack_with_no_layer": -0.193}, "r2SCAN": {"vacuum_step_hafnia_less_silica_eV": -1.899, "slab_gap_eV": 3.382, "highest_filled_state_shares": {"Si": 0.05, "O": 0.94, "Hf": 0.0, "Ca": 0.01, "Ga": 0.0}, "lowest_empty_state_shares": {"Si": 0.0, "O": 0.39, "Hf": 0.61, "Ca": 0.0, "Ga": 0.0}, "threshold_shift_V": -0.033, "largest_force_left_eV_per_angstrom": 1.595, "dopants": {"Ca": {"effective_coordination_number": 4.42, "oxygen_bond_angstrom": 2.294, "share_of_its_oxygens_on_Si": 0.86, "share_of_its_oxygens_on_Hf": 0.24}, "Ga": {"effective_coordination_number": 4.23, "oxygen_bond_angstrom": 1.855, "share_of_its_oxygens_on_Si": 0.29, "share_of_its_oxygens_on_Hf": 0.79}}, "Si_O_Si_bridges": 40, "oxygens_on_one_Si": 16, "O_O_bonds": 0}, "structure_from_the_learned_potentials": {"cell_angstrom": [10.5, 10.5, 29.0], "elements": "Si O O O O Si Si O O O Si O Si O O Si Si O Si Si O O O O O O O Si O O Si O O O O O O O Si O Si Si O O Si O Si O O O O Si O O O O Si O O O Si O O Si O O Si O O Si Si Si O Hf Hf O O O O O O O O Hf O Hf O O O O O Hf O Hf O Hf O O O O O Hf Hf O O Hf Hf O O O O O Hf Hf O O O O Hf Hf O O O O Hf Hf O O O O Hf Hf O O Hf Hf O Hf Hf O O O Hf O O O O Ca Ga Ga O Ga Ca Ga Ca O O O O O O Ca", "tags": "000001011011011100101010101100101100001101100101011011011110000110100100221222121111112221212121122121112212111222111122122112111222222112212211111111111111111111", "positions_angstrom": [[2.89, 8.423, 6.031], [7.888, 6.806, 6.38], [8.286, 2.009, 7.358], [9.665, 8.575, 5.883], [4.387, 8.602, 5.456], [9.62, 3.953, 13.69], [6.776, 9.222, 8.913], [4.251, 3.531, 9.811], [0.546, 4.426, 13.056], [8.072, 8.752, 8.049], [9.896, 10.095, 12.61], [0.11, 5.404, 10.537], [1.938, 3.24, 7.098], [7.074, 0.114, 9.601], [8.819, 5.45, 13.54], [9.133, 5.878, 10.162], [1.843, 8.073, 8.572], [3.144, 2.26, 6.619], [7.783, 8.284, 11.46], [1.388, 6.0, 6.573], [6.142, 2.38, 10.959], [4.971, 0.527, 5.866], [3.097, 8.739, 12.679], [1.742, 9.541, 5.674], [7.962, 5.037, 10.947], [8.966, 5.626, 8.568], [8.973, 7.359, 10.811], [7.649, 4.732, 12.557], [0.643, 9.047, 8.031], [0.4, 2.81, 6.794], [0.446, 1.505, 10.41], [2.182, 4.626, 6.335], [4.066, 6.672, 11.375], [8.313, 3.248, 12.955], [7.006, 9.18, 5.621], [5.868, 2.868, 6.31], [1.496, 6.551, 8.105], [10.315, 5.756, 6.276], [2.796, 7.584, 11.568], [6.634, 8.156, 10.244], [8.16, 8.385, 6.455], [6.541, 3.243, 16.187], [9.483, 0.818, 13.625], [10.125, 0.452, 6.404], [8.85, 5.644, 6.944], [2.1, 1.734, 10.429], [0.329, 9.528, 6.493], [2.144, 8.141, 10.156], [4.987, 1.571, 8.37], [10.078, 2.665, 11.018], [1.639, 6.584, 12.308], [9.874, 1.693, 7.375], [0.242, 0.147, 11.32], [6.105, 5.004, 12.624], [2.157, 7.042, 5.596], [7.25, 7.776, 12.938], [7.047, 8.28, 14.523], [2.379, 4.275, 11.23], [8.441, 9.719, 11.828], [5.635, 9.435, 7.786], [4.702, 1.822, 6.777], [6.578, 3.609, 8.672], [3.113, 8.473, 7.648], [1.133, 5.128, 11.727], [10.094, 3.466, 15.129], [1.97, 3.516, 8.683], [2.684, 3.199, 10.069], [10.328, 1.296, 8.86], [8.047, 4.34, 6.48], [5.574, 2.558, 9.518], [7.188, 3.207, 7.202], [5.518, 9.542, 6.173], [3.424, 2.112, 21.716], [10.424, 0.641, 23.11], [1.841, 7.294, 17.378], [6.92, 2.111, 21.721], [5.169, 4.598, 23.486], [5.175, 7.04, 23.537], [5.181, 9.015, 19.839], [5.176, 9.848, 23.482], [10.433, 8.241, 17.752], [2.882, 3.803, 17.804], [9.312, 0.456, 16.902], [3.32, 4.987, 19.33], [6.246, 4.428, 15.237], [8.401, 7.508, 17.576], [10.421, 4.639, 21.529], [10.418, 7.362, 21.724], [10.429, 9.89, 21.525], [7.108, 3.641, 17.724], [1.677, 9.845, 23.48], [3.67, 9.006, 14.522], [3.421, 4.64, 21.531], [1.33, 3.79, 16.113], [10.422, 2.114, 21.723], [6.974, 4.929, 19.327], [1.641, 8.658, 19.9], [3.422, 7.36, 21.727], [8.67, 4.599, 23.485], [7.706, 2.128, 15.934], [6.926, 7.358, 21.718], [10.421, 4.632, 19.404], [5.162, 7.522, 18.311], [6.722, 6.308, 17.794], [1.676, 1.787, 23.533], [3.425, 0.641, 23.108], [3.189, 9.933, 19.43], [8.668, 7.043, 23.544], [5.42, 7.943, 14.819], [5.118, 2.438, 16.594], [7.26, 9.857, 14.738], [3.428, 9.885, 21.526], [6.922, 5.892, 23.113], [8.67, 3.229, 22.012], [8.959, 0.638, 19.469], [6.872, 8.823, 17.862], [3.471, 8.784, 17.844], [10.427, 3.269, 17.883], [6.921, 0.643, 23.112], [8.672, 8.478, 22.009], [3.768, 1.263, 18.864], [1.67, 4.595, 23.485], [8.676, 9.852, 23.477], [5.2, 3.599, 19.708], [8.676, 2.033, 17.956], [1.672, 8.476, 22.009], [8.653, 8.597, 19.798], [1.39, 0.545, 19.086], [3.649, 6.291, 17.708], [5.17, 1.792, 23.539], [5.171, 3.231, 22.011], [5.175, 8.477, 22.01], [1.666, 7.037, 23.539], [6.923, 9.888, 21.528], [10.417, 5.891, 23.115], [7.154, 10.012, 19.472], [1.686, 3.416, 19.939], [1.673, 3.229, 22.009], [3.419, 5.89, 23.116], [1.011, 5.787, 16.324], [8.67, 1.791, 23.538], [6.923, 4.636, 21.53], [10.419, 9.69, 19.283], [8.608, 3.512, 19.859], [2.957, 3.633, 14.906], [2.276, 8.001, 15.507], [5.167, 6.142, 19.765], [0.208, 6.998, 14.265], [5.223, 2.244, 18.456], [8.568, 0.557, 15.188], [3.816, 0.394, 14.844], [2.068, 2.173, 18.469], [8.058, 1.449, 11.132], [3.516, 1.984, 15.608], [5.544, 5.438, 10.501], [10.468, 8.857, 13.384], [6.717, 1.218, 18.586], [8.915, 5.907, 18.862], [1.489, 5.95, 19.126], [1.931, 1.827, 16.605], [8.118, 7.531, 15.584], [4.6, 5.295, 14.151]]}, "structure_after_r2SCAN": {"cell_angstrom": [10.5, 10.5, 29.0], "elements": "Si O O O O Si Si O O O Si O Si O O Si Si O Si Si O O O O O O O Si O O Si O O O O O O O Si O Si Si O O Si O Si O O O O Si O O O O Si O O O Si O O Si O O Si O O Si Si Si O Hf Hf O O O O O O O O Hf O Hf O O O O O Hf O Hf O Hf O O O O O Hf Hf O O Hf Hf O O O O O Hf Hf O O O O Hf Hf O O O O Hf Hf O O O O Hf Hf O O Hf Hf O Hf Hf O O O Hf O O O O Ca Ga Ga O Ga Ca Ga Ca O O O O O O Ca", "tags": "000001011011011100101010101100101100001101100101011011011110000110100100221222121111112221212121122121112212111222111122122112111222222112212211111111111111111111", "positions_angstrom": [[2.89, 8.423, 6.031], [7.888, 6.806, 6.38], [8.286, 2.009, 7.358], [9.665, 8.575, 5.883], [4.387, 8.602, 5.456], [9.519, 3.395, 13.092], [6.776, 9.222, 8.913], [4.264, 3.48, 9.82], [0.487, 4.348, 13.065], [8.072, 8.752, 8.049], [9.875, 9.666, 12.268], [0.153, 5.178, 10.491], [1.938, 3.24, 7.098], [7.002, 0.095, 9.595], [8.689, 4.921, 13.058], [9.117, 5.491, 10.153], [1.843, 8.073, 8.572], [3.144, 2.26, 6.619], [7.576, 7.951, 11.348], [1.388, 6.0, 6.573], [6.123, 2.231, 10.962], [4.971, 0.527, 5.866], [3.349, 8.333, 12.534], [1.742, 9.541, 5.674], [8.141, 4.316, 10.632], [8.966, 5.626, 8.568], [8.672, 6.822, 10.959], [7.452, 4.215, 12.187], [0.643, 9.047, 8.031], [0.4, 2.81, 6.794], [0.476, 1.362, 10.407], [2.182, 4.626, 6.335], [3.948, 6.358, 10.892], [8.039, 2.741, 12.686], [7.006, 9.18, 5.621], [5.868, 2.868, 6.31], [1.496, 6.551, 8.105], [10.315, 5.756, 6.276], [2.846, 7.351, 11.378], [6.54, 8.009, 10.046], [8.16, 8.385, 6.455], [6.38, 2.834, 15.35], [9.428, 0.366, 13.258], [10.125, 0.452, 6.404], [8.85, 5.644, 6.944], [2.102, 1.611, 10.334], [0.329, 9.528, 6.493], [2.111, 8.129, 10.146], [4.987, 1.571, 8.37], [10.257, 2.469, 11.362], [1.768, 6.351, 12.185], [9.874, 1.693, 7.375], [0.176, -0.065, 11.06], [6.108, 5.02, 11.87], [2.157, 7.042, 5.596], [6.738, 7.615, 12.697], [6.815, 8.047, 14.296], [2.36, 3.979, 11.318], [8.41, 9.31, 11.526], [5.635, 9.435, 7.786], [4.702, 1.822, 6.777], [6.578, 3.609, 8.672], [3.113, 8.473, 7.648], [1.147, 4.942, 11.716], [9.965, 2.819, 14.514], [1.97, 3.516, 8.683], [2.717, 3.084, 10.021], [10.328, 1.296, 8.86], [8.047, 4.34, 6.48], [5.592, 2.523, 9.535], [7.188, 3.207, 7.202], [5.518, 9.542, 6.173], [3.176, 1.794, 20.84], [10.176, 0.324, 22.233], [1.52, 7.002, 16.841], [6.672, 1.793, 20.845], [4.921, 4.281, 22.61], [4.927, 6.722, 22.661], [4.918, 8.666, 18.952], [4.928, 9.53, 22.606], [10.167, 7.983, 16.96], [2.717, 3.522, 16.996], [9.216, 0.055, 16.501], [3.162, 4.707, 18.514], [6.117, 3.801, 14.143], [8.252, 7.21, 17.014], [10.173, 4.322, 20.653], [10.17, 7.045, 20.848], [10.181, 9.573, 20.649], [6.855, 3.41, 16.862], [1.429, 9.528, 22.604], [3.482, 8.568, 14.438], [3.173, 4.322, 20.655], [1.129, 3.507, 15.279], [10.174, 1.796, 20.847], [6.719, 4.657, 18.484], [1.435, 8.343, 18.895], [3.174, 7.043, 20.85], [8.422, 4.281, 22.609], [7.575, 1.711, 15.362], [6.678, 7.041, 20.842], [10.266, 4.372, 18.513], [4.985, 7.248, 17.302], [6.549, 6.007, 16.94], [1.428, 1.469, 22.657], [3.177, 0.323, 22.232], [2.985, 9.626, 18.523], [8.42, 6.726, 22.668], [5.315, 7.657, 15.062], [4.939, 2.102, 15.781], [7.067, 9.627, 14.378], [3.18, 9.568, 20.65], [6.674, 5.575, 22.237], [8.422, 2.911, 21.135], [8.635, 0.392, 18.844], [6.695, 8.539, 17.065], [3.353, 8.635, 16.822], [10.219, 2.885, 17.144], [6.673, 0.326, 22.236], [8.424, 8.161, 21.133], [3.517, 0.984, 18.059], [1.422, 4.278, 22.609], [8.428, 9.534, 22.601], [4.957, 3.299, 18.89], [8.422, 1.818, 17.346], [1.424, 8.159, 21.133], [8.424, 8.334, 18.944], [1.185, 0.276, 18.327], [3.362, 6.074, 16.953], [4.922, 1.474, 22.663], [4.923, 2.913, 21.135], [4.927, 8.159, 21.134], [1.418, 6.72, 22.663], [6.675, 9.571, 20.652], [10.169, 5.574, 22.238], [6.873, 9.75, 18.632], [1.446, 3.105, 19.105], [1.425, 2.911, 21.133], [3.171, 5.573, 22.24], [0.518, 5.363, 16.042], [8.422, 1.474, 22.662], [6.675, 4.319, 20.654], [10.114, 9.576, 18.328], [8.366, 3.192, 19.003], [2.814, 3.243, 14.127], [1.875, 7.482, 14.952], [4.982, 5.852, 18.854], [-0.222, 6.621, 13.981], [4.946, 1.976, 17.622], [8.482, 0.185, 14.767], [3.523, -0.067, 14.467], [1.806, 1.907, 17.671], [7.988, 1.103, 11.162], [3.291, 1.64, 14.907], [5.645, 5.662, 9.856], [10.472, 8.408, 12.922], [6.444, 0.983, 17.852], [8.657, 5.617, 18.254], [1.338, 5.659, 18.569], [1.663, 1.557, 15.841], [8.125, 7.265, 14.995], [4.288, 4.558, 12.947]]}, "run_times": ["melt and quench of 2 cells with the learned potential PET-MAD, 64 runs (162 atoms): 1,924 to 5,153 s each on 4 vCPUs (AMD EPYC, Intel Xeon).", "r²SCAN relaxation, 127 runs (162 atoms): 104 to 951 s each on 16 vCPUs (AMD EPYC, Intel Xeon).", "HSE06 single point, 4 runs (162 atoms): 453 to 1,264 s each on 16 vCPUs (AMD EPYC, Intel Xeon)."]}